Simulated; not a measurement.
{"formula": "LaB5O9", "space_group": "P2_1/c", "property": "lattice thermal conductivity", "of": {"temperature_K": 600}, "method": {"name": "the phonons' Boltzmann equation with three-phonon, four-phonon and isotope scattering, and wave-like tunnelling between branches, on forces from r²SCAN", "program": "The DFT code, phono3py 4.13 and FourPhonon 1.3, with our own scripts for the force constants", "known_error": "In our test of r²SCAN near 300 K on 44 crystals that are bonded in three dimensions, it lay typically 13% above single crystals' measured values and 50% above polycrystals', and one in ten was off by a factor of 2."}, "notes": ["The conductivity is a mean over directions, for the perfect lattice as it is at 0 K, whether or not that survives to this temperature.", "The force constants were fitted to the forces in 70 randomly displaced supercells, with Born charges found by perturbation theory with r²SCAN.", "The strongest bonds set the cubic forces' share, which says little of a loosely held atom.", "The carriers' medians are weighted by the heat that each mode carries, and that of the free path needn't be the product of the other two. These medians follow whichever modes still carry the heat, so more scattering can raise them.", "Branches are counted from the lowest at each wavevector.", "The phonons' mesh has 75 wavevectors, and a listed mode's share of the heat is that of all its equivalent wavevectors together. The modes nearest Γ also stand for the longer waves that the mesh misses, so their shares, and those of the lowest frequencies, depend on the mesh.", "Tunnelling between branches is in the conductivity, and is left out of the shares of the heat and of the medians.", "Wavevectors q are in the reciprocal axes of the conventional cell.", "The remaining notes are on the crystal's structure and ground state.", "The gap in r²SCAN is typically 20 to 30% too narrow, by our tests."], "structure": {"cell": {"a": 6.45, "b": 11.719, "c": 8.182, "beta": 105.12}, "sites": [["La", "4e", 0.2494, 0.1742, 0.3582], ["B", "4e", 0.1457, 0.0351, 0.7447], ["B", "4e", 0.1886, 0.6299, 0.9083], ["B", "4e", 0.2262, 0.7482, 0.1695], ["B", "4e", 0.2889, 0.0539, 0.0446], ["B", "4e", 0.4821, 0.5983, 0.7738], ["O", "4e", 0.0674, 0.5254, 0.8386], ["O", "4e", 0.1115, 0.7222, 0.7823], ["O", "4e", 0.1379, 0.6601, 0.0659], ["O", "4e", 0.2194, 0.5137, 0.4025], ["O", "4e", 0.2402, 0.1663, 0.0466], ["O", "4e", 0.2792, 0.0999, 0.6758], ["O", "4e", 0.4011, 0.0095, 0.1973], ["O", "4e", 0.4127, 0.699, 0.6629], ["O", "4e", 0.4161, 0.6127, 0.9302]], "relaxed_in": "r²SCAN", "starting_structure": "a measured one from the Crystallography Open Database"}, "values": {"conductivity_W_per_m_K": 2.4, "conductivity_by_axis_W_per_m_K": {"a": 2.8, "b": 1.8, "c": 2.6}, "isotopically_pure_conductivity_W_per_m_K": 2.4, "conductivity_in_100_nm_grains_W_per_m_K": 2.1, "conductivity_by_axis_within_one_100_nm_grain_W_per_m_K": {"a": 2.5, "b": 1.6, "c": 2.2}, "frequency_below_which_heat_is_carried_in_100_nm_grains_cm-1": {"50%": 78, "90%": 608}, "percent_of_heat_by_the_lowest_three_branches_in_100_nm_grains": 56, "lattice_thermal_diffusivity_mm2_per_s": 0.73, "isochoric_heat_capacity_MJ_per_m3_K": 3.29, "heat_carriers": {"median_free_path_nm": 12, "median_speed_km_per_s": 3.1, "median_lifetime_ps": 3.7, "percent_of_heat_capacity_that_carries_half_the_heat": 0.52}, "frequency_below_which_heat_is_carried_cm-1": {"50%": 68, "90%": 558}, "percent_of_heat_by_frequency_cm-1": {"0 to 100": 71, "100 to 200": 10, "200 to 300": 3, "300 to 400": 2, "400 to 500": 2, "500 to 600": 4, "600 to 700": 3, "700 to 800": 2, "over 800": 4}, "percent_of_heat_by_branch": {"1": 25, "2": 27, "3": 10, "4": 5, "5": 2, "6": 1, "7 to 180": 29}, "modes_that_carry_the_most_heat": [{"branch": 1, "at": "q = (0, 0, 1/5)", "equivalent_wavevectors": 2, "frequency_cm-1": 29, "speed_km_per_s": 3.8, "lifetime_ps": 17, "percent_of_heat": 4.2}, {"branch": 2, "at": "q = (0, 1/3, 0)", "equivalent_wavevectors": 2, "frequency_cm-1": 41, "speed_km_per_s": 3.9, "lifetime_ps": 12, "percent_of_heat": 4.1}, {"branch": 2, "at": "q = (0, 0, 1/5)", "equivalent_wavevectors": 2, "frequency_cm-1": 34, "speed_km_per_s": 3.7, "lifetime_ps": 16, "percent_of_heat": 3.8}, {"branch": 2, "at": "q = (1/5, 0, 0)", "equivalent_wavevectors": 2, "frequency_cm-1": 42, "speed_km_per_s": 3.8, "lifetime_ps": 10, "percent_of_heat": 3.4}, {"branch": 2, "at": "q = (1/5, 0, −1/5)", "equivalent_wavevectors": 2, "frequency_cm-1": 49, "speed_km_per_s": 4.2, "lifetime_ps": 8.1, "percent_of_heat": 3.1}, {"branch": 3, "at": "q = (0, 0, 1/5)", "equivalent_wavevectors": 2, "frequency_cm-1": 51, "speed_km_per_s": 5.2, "lifetime_ps": 6.6, "percent_of_heat": 3.0}, {"branch": 2, "at": "q = (0, 1/3, 1/5)", "equivalent_wavevectors": 4, "frequency_cm-1": 46, "speed_km_per_s": 3.5, "lifetime_ps": 7.1, "percent_of_heat": 3.0}, {"branch": 1, "at": "q = (1/5, 0, 0)", "equivalent_wavevectors": 2, "frequency_cm-1": 36, "speed_km_per_s": 3.4, "lifetime_ps": 11, "percent_of_heat": 3.0}], "heat_capacity_weighted_anharmonic_linewidth_percent_of_frequency": 2.3, "cubic_forces_at_classical_thermal_displacements_percent_of_harmonic": 16, "four_phonon_percent_of_heat_carrying_phonons_scattering": 12, "tunnelling_percent_of_conductivity": 31}, "ground_state": {"method": "r²SCAN", "program": "dft", "energy_above_hull_meV_per_atom": 0, "magnetic_order": "none"}, "notes_on_the_results": {"notes": ["The conductivity would be 11% higher without four-phonon scattering, and unchanged in the relaxation-time approximation.", "Our own correction for the longest sound waves, which phono3py's mesh samples poorly, gives 13% of the conductivity.", "The grains' walls are taken to scatter every phonon. The conductivity in grains includes 0.74 W/(m K) of tunnelling, which was calculated again with the walls' scattering added to the modes' widths. The values by axis within one grain include tunnelling.", "Tunnelling isn't calculated again for the mean values without four-phonon scattering and with one isotope of each element, but is held at 0.74 W/(m K).", "By the fitted force constants, the lowest optical mode at Γ is 72 cm⁻¹, with 52% of its kinetic energy on La, 37% on O and 11% on B; and the lowest mode of the waves that double the cell, at q = (0, 1/2, 0), is 45 cm⁻¹, with 43% of its kinetic energy on La, 42% on O and 15% on B. A mode can be low because its atoms are heavy, so these shares needn't show which atom is held most loosely.", "A separate calculation of its harmonic spectrum, by frozen waves, found no imaginary mode at its own wavevectors."]}, "run_times": {"this_property": ["Drawing of randomly displaced supercells: 12 s on 4 vCPUs (AMD EPYC).", "r²SCAN single point, 74 runs: from 8 s (180 atoms, 1 k-point) to 71 s (300 atoms, 2 k-points) on 16 vCPUs, summing to 27 min.", "r²SCAN DFPT permittivity and Born charges with their ground state (60 atoms, 20 k-points, further k-points of its own for the field's response): 30 s on 16 vCPUs (AMD EPYC).", "phono3py and FourPhonon, phonon Boltzmann transport with three-phonon scattering and randomly sampled four-phonon processes, after a fit of force constants to given forces (60 atoms, 75 three-phonon q-points): 35 min on 32 vCPUs (AMD EPYC).", "Together these used 26 vCPU-hours."]}}